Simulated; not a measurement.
{"formula": "HfTe", "space_group": "P-6m2", "property": "surface energy and work function", "of": {"face": "(1 0 -1 0)", "terminations": ["Hf, with Te at 1.08 Å beneath it as cut", "Te, with Hf at 1.08 Å beneath it as cut"]}, "method": {"name": "r²SCAN on a slab", "program": "dft", "known_error": "In our r²SCAN tests, work functions were 0.2 eV too low on average and up to 0.7 (37 faces of 16 crystals), and five elements' mean surface energies within 21% of measurement; compounds' are untested."}, "notes": ["The surface stress is rough: in our test on one face of a metal, it went from 0.8 to 1.9 N/m with the mesh and the thickness.", "The cut breaks 13.9 Hf–Hf (3.75 Å) and 13.9 Hf–Te (2.90 Å) bonds per nm², for the two new faces together.", "The slab's two sides differ, so its energy and stress are their means, and any pair of numbers is in the order of the terminations.", "The slab is bare and stoichiometric. A learned potential (PET-OMat) chose its cut and starting positions, from which r²SCAN relaxed it, with its middle held. A reconstruction may have been missed, and no other thickness was tried.", "The values leave out spin–orbit coupling."], "caution": "The crystal's structure or ground state is in some doubt; see the notes after the results.", "values": {"mean_surface_energy_J_per_m2": 1.33, "work_function_eV": [3.3, 4.37], "mean_tensile_surface_stress_averaged_over_directions_N_per_m": -1.4, "outer_atoms_move_out_from_slab_middle_A": [{"Hf": -0.46}, {"Te": 0.14}]}, "structure": {"cell": {"a": 3.75, "c": 3.851}, "sites": [["Hf", "1a", 0, 0, 0], ["Te", "1d", "1/3", "2/3", 0.5]], "relaxed_in": "r²SCAN", "starting_structure": "a calculated one from the Alexandria database", "slab": {"atoms": 10, "thickness_A": 16.2, "surface_cell": {"a": 3.75, "b": 3.85, "gamma": 90.0}}}, "ground_state": {"method": "r²SCAN", "program": "dft", "energy_above_hull_meV_per_atom": 42, "magnetic_order": "none"}, "notes_on_the_results": {"notes": ["The remaining notes are on the crystal's structure and ground state.", "Another structure of this formula, one from Alexandria in space group P4/nmm, lies 14 meV per atom below the crystal.", "Spin–orbit coupling takes the ground state's density of states at the Fermi level from 0.09 to 0.11 per eV per atom."]}, "run_times": {"this_property": ["The learned potential PET-OMat, first guess at the structure, which DFT may not use (2 atoms): 9 s on 4 vCPUs (AMD EPYC).", "The learned potential PET-OMat, screening and relaxations of candidate slabs, 3 runs (at most 112 atoms): from 15 s (1 face) to 76 s (12 faces) on 16 vCPUs, summing to 1.8 min.", "r²SCAN relaxation in a fixed cell, 3 runs (cell with vacuum): from 29 s (10 atoms, 100 k-points, 6 steps) to 1.7 min (26 atoms, 35 k-points, 6 steps) on 16 vCPUs (AMD EPYC), summing to 2.9 min.", "r²SCAN single point, 3 runs: from 25 s (2 atoms, 4,928 k-points) to 75 s (26 atoms, 88 k-points, cell with vacuum) on 16 vCPUs, summing to 2.3 min.", "r²SCAN single point, 3 runs: from 41 s (4 atoms, 2,295 k-points) to 68 s (10 atoms, 225 k-points, cell with vacuum) on 4 vCPUs (AMD EPYC), summing to 2.6 min.", "Together these used 2.1 vCPU-hours.", "These runs were for 3 cuts of its faces together."]}}